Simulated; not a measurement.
{"formula": "Te2Se", "space_group": "Pnnm", "property": "spin–orbit splittings at the band edges", "method": {"name": "r²SCAN with spin–orbit coupling", "program": "dft", "known_error": "In our tests on 11 semiconductors with no atom heavier than tellurium, r²SCAN's split-off energies were typically 5% under the measured ones (in Carrier and Wei, arXiv:cond-mat/0403409), while its gaps are usually too narrow, and its spin splittings have had only one test against measurement (Sakano et al., arXiv:1205.3005)."}, "notes": ["The bands, and so the gap, were made self-consistent with spin–orbit coupling, with no atom moved.", "The crystal has an inversion, which with time reversal keeps every level twofold, so no band's spins are split.", "The remaining notes are on the crystal's structure and ground state.", "The ground state's two gaps alone don't show whether spin–orbit coupling has inverted the bands.", "With spin–orbit coupling a gap in r²SCAN+rVV10 is usually too narrow, unless the bands are inverted, so it needn't be nearer the real one than the gap without."], "caution": "Some of these results are doubtful; see the notes after them.", "structure": {"cell": {"a": 5.036, "b": 9.794, "c": 3.962}, "sites": [["Te", "4g", 0.1618, 0.3868, 0], ["Se", "2a", 0, 0, 0]], "relaxed_in": "r²SCAN+rVV10", "starting_structure": "a calculated one from the Alexandria database"}, "values": {"r²SCAN_gap_without_the_coupling_eV": 0.34, "r²SCAN_gap_with_the_coupling_eV": 0.18, "valence_top_at": "Γ", "conduction_bottom_at": "Γ", "valence_spin_splitting_meV": 0, "valence_spin_splitting_coefficient_α_eV_Å": 0, "conduction_spin_splitting_meV": 0, "conduction_spin_splitting_coefficient_α_eV_Å": 0}, "ground_state": {"method": "r²SCAN+rVV10", "program": "dft", "energy_above_hull_meV_per_atom": 112, "magnetic_order": "none"}, "notes_on_the_results": {"notes": ["In so narrow a gap the coupling may have inverted the bands, which this calculation doesn't check.", "Without the coupling, neither edge is a threefold level that lies clear of the other bands, so no split-off energy is given.", "The remaining notes are on the crystal's structure and ground state.", "The crystal lies 112 meV per atom above another structure of this formula, one from our own calculations in space group C2, whose strongest bonds, judged by their lengths, form chains.", "In r²SCAN+rVV10, a gap as narrow as this crystal's is often half the real one, or less."]}, "run_times": {"this_property": ["r²SCAN single point, 2 runs (6 atoms): 6 s (48 k-points) and 9 s (210 k-points) on 4 vCPUs (AMD EPYC).", "r²SCAN single point with band energies, 3 runs (6 atoms, 126 k-points): from 7 s (bands at 14 k-points) to 13 s (bands at 131 k-points) on 4 vCPUs (AMD EPYC), summing to 29 s.", "r²SCAN+SOC single point with band energies (6 atoms, 80 k-points, with a search for the band edges over many further k-points): 8 s on 16 vCPUs (AMD EPYC).", "Together these used 5.1 vCPU-minutes."]}}